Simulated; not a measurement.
{"formula": "PtRuO4", "space_group": "I4_1md", "property": "magnetic ordering temperature, exchange couplings and magnons", "method": {"name": "r²SCAN linear response, with a classical Monte Carlo", "program": "The DFT code and UppASD 6.0.2", "known_error": "On insulators it came within a fifth of the measured ordering temperature for 10 of 16 in our first test, but within a quarter for only 3 of 11 in a second, where it gave 0.5 to 5 times the measured one."}, "notes": ["These values belong to the calculated collinear order, which may well not be the real one, and another order would have others.", "The spins are turned slightly, with all the electrons free to relax, and the energy is mapped on E = −Σ J e·e over pairs of unit vectors, so a positive J favours parallel spins.", "The response is on a k-mesh of 216 points, with 132 empty bands and a smearing of 0.05 eV.", "The model leaves out anisotropy, which can hold a collinear order against a small gain.", "The Curie–Weiss temperature is much rougher than an ordering temperature, and can have the wrong sign where couplings compete.", "A coupling's neighbours are the number of such pairs that an atom of its first site has, on average.", "With the same couplings, quantum spins S would have mean-field and Curie–Weiss temperatures (S + 1)/S times as large as these classical ones.", "The values leave out spin–orbit coupling.", "The remaining notes are on the crystal's structure and ground state.", "The magnetic orders were compared without spin–orbit coupling, which is strong on Ru, and can change which is lowest.", "r²SCAN can choose the wrong magnetic order, or give one to a crystal that really has none."], "caution": "Some of these results are doubtful; see the notes after them.", "values": {"neel_temperature_K": null, "mean_field_temperature_K": null, "curie_weiss_temperature_K": -486, "model_keeps_the_order": false, "magnon_bandwidth_meV": null, "mean_spins_with_what_they_induce_μB": {"Ru": 1.62}, "chief_couplings": [{"pair": "Ru–Ru", "distance_Å": 3.56, "neighbours": 4, "spins": "opposed", "J_meV": -27.0}, {"pair": "Ru–Ru", "distance_Å": 6.28, "neighbours": 2, "spins": "parallel", "J_meV": -6.5}, {"pair": "Ru–Ru", "distance_Å": 6.4, "neighbours": 2, "spins": "parallel", "J_meV": -2.0}, {"pair": "Ru–Ru", "distance_Å": 6.4, "neighbours": 2, "spins": "parallel", "J_meV": -1.2}]}, "structure": {"cell": {"a": 6.399, "c": 6.276}, "sites": [["Pt", "4a", 0, 0, 0], ["Ru", "4a", 0, 0, 0.4962], ["O", "8b", 0, 0.3058, 0.5008], ["O", "8b", 0, 0.3104, 0.9954]], "relaxed_in": "r²SCAN", "starting_structure": "a calculated one from the Alexandria database"}, "ground_state": {"method": "r²SCAN", "program": "dft", "energy_above_hull_meV_per_atom": 0, "magnetic_order": "antiferromagnetic"}, "notes_on_the_results": {"notes": ["In this calculation it is an insulator, with a gap of 0.22 eV. That is judged on a k-mesh, between whose points so narrow a gap may close.", "All of one atom's couplings add up to: Ru +88.5 meV. In such a sum each counts as positive where it favours this order. The model fades them out between 7 and 14 Å, and each sum is of the faded ones, though the chief couplings are given whole. In the model, parallel spins lie 107 meV per spin above this order, with the structure held.", "Cooled in UppASD, the model ends in a spiral or canted state, 0.89 meV per spin below this order. That gain is 2.0% of the cooled state's energy. In that state the Ru–Ru pairs at 3.56 Å that are opposed in this order have a mean cosine of −0.92, and the Ru–Ru pairs at 6.28 Å that are parallel in this order have a mean cosine of 0.00.", "In a classical Monte Carlo (UppASD) the cooled state orders at 155 K, against 347 K in mean field. Since that state isn't the collinear order that was calculated, neither of its temperatures is given as a value.", "The remaining notes are on the crystal's structure and ground state.", "Without a U, the gap in r²SCAN of a compound with moments on an open d shell can be several times too narrow."]}, "run_times": {"this_property": ["r²SCAN single point (12 atoms, 5×5×5 k-mesh, spin-polarised, light settings): 15 s on 4 vCPUs (AMD EPYC).", "r²SCAN single point with exchange couplings (12 atoms, 6×6×6 k-mesh, spin-polarised): 3.5 min on 16 vCPUs (AMD EPYC).", "UppASD, classical Heisenberg Monte Carlo temperature scan with the model's ground state (2 spins and 180 couplings per cell, supercells of some thousands of spins): 83 s on 16 vCPUs (AMD EPYC).", "Together these used 79 vCPU-minutes."]}}